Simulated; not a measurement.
{"formula": "LiMnO(PO4)", "space_group": "P-1", "property": "electronic permittivity and Born charges", "method": {"name": "HSE06 perturbation theory, with the ions held, on the structure from r²SCAN+U (U = 1.7 eV on Mn), in its magnetic order", "program": "dft", "known_error": "In our tests of HSE06 on 15 magnetic insulators, beside four in which it gave no value or didn't finish, the electronic permittivity was typically 6% from the measured one, and no crystal's mean error was much over 10%, except in two compounds of Eu, whose values were 20 and 51% too high."}, "notes": ["The indices and the reflectance, at normal incidence, hold well below the gap and above the vibrations, and the polarisability is by Clausius and Mossotti's relation. A single permittivity is a mean over directions, and the single index and the reflectance follow from the mean electronic permittivity. The principal indices are listed lowest first, and the birefringence is their spread.", "Tensors have x along a and y in the plane of a and b, and a Born tensor is that of the atom at its site's listed position, with a row for each direction of the field. An element's sites are numbered in the structure's order.", "The structure's stability wasn't tested in HSE06.", "The remaining notes are on the crystal's structure and ground state.", "In our tests on oxides, the gap in r²SCAN with a U missed measured ones by 0.5 eV on average, and was about as often too wide as too narrow.", "r²SCAN+U can choose the wrong magnetic order, or give one to a crystal that really has none."], "structure": {"cell": {"a": 5.089, "b": 5.196, "c": 6.82, "alpha": 106.54, "beta": 106.98, "gamma": 99.7}, "sites": [["Li", "2i", 0.2751, 0.6523, 0.2514], ["Mn", "1a", 0, 0, 0], ["Mn", "1b", 0, 0, 0.5], ["P", "2i", 0.3217, 0.649, 0.757], ["O", "2i", 0.1016, 0.9466, 0.2601], ["O", "2i", 0.1054, 0.666, 0.8764], ["O", "2i", 0.2583, 0.7874, 0.5831], ["O", "2i", 0.3094, 0.3412, 0.648], ["O", "2i", 0.3739, 0.2281, 0.0744]], "relaxed_in": "r²SCAN+U (U = 1.7 eV on Mn)", "starting_structure": "a calculated one from the Materials Project"}, "values": {"electronic_permittivity": 4.58, "refractive_index": 2.14, "principal_refractive_indices": [1.964, 2.023, 2.405], "birefringence": 0.44, "reflectance_below_the_gap": 0.132, "electronic_polarisability_Å3_per_formula_unit": 10.3, "electronic_permittivity_tensor": [[3.99, 0.17, -0.44], [0.17, 4.23, -0.44], [-0.44, -0.44, 5.52]], "born_charges_e": [{"site": "Li", "mean": 1.15, "tensor": [[1.26, -0.09, -0.01], [-0.03, 1.17, 0.05], [0.07, 0.03, 1.02]]}, {"site": "Mn1", "mean": 5.53, "tensor": [[4.8, 0.88, -1.39], [0.22, 4.03, -1.45], [0.63, -1.53, 7.76]]}, {"site": "Mn2", "mean": 5.48, "tensor": [[3.86, -0.12, -1.15], [1.03, 5.21, -1.04], [-2.13, -0.63, 7.39]]}, {"site": "P", "mean": 4.53, "tensor": [[4.49, 0.12, 1.27], [-0.74, 4.64, 0.42], [-0.57, -0.07, 4.47]]}, {"site": "O1", "mean": -2.94, "tensor": [[-1.53, -0.42, 1.53], [-0.48, -1.65, 1.8], [1.5, 1.81, -5.65]]}, {"site": "O2", "mean": -1.97, "tensor": [[-2.57, 0.35, 0.81], [0.53, -1.55, -0.36], [1.03, -0.33, -1.8]]}, {"site": "O3", "mean": -2.01, "tensor": [[-1.48, 0.75, -0.53], [0.76, -2.52, 1.04], [-0.33, 1.1, -2.02]]}, {"site": "O4", "mean": -2.1, "tensor": [[-1.42, -0.32, -0.31], [0.04, -3.19, -1.11], [0.02, -1.09, -1.7]]}, {"site": "O5", "mean": -2.17, "tensor": [[-3.08, -0.78, -1.48], [-0.69, -1.53, -0.59], [-0.98, -0.36, -1.9]]}]}, "ground_state": {"method": "r²SCAN+U", "program": "dft", "energy_above_hull_meV_per_atom": 18, "magnetic_order": "antiferromagnetic"}, "run_times": {"this_property": ["HSE06 single point (32 atoms, 18 k-points, spin-polarised): 36 s on 16 vCPUs (AMD EPYC).", "HSE06 DFPT permittivity and Born charges with their ground state (32 atoms, 18 k-points, further k-points of its own for the field's response, spin-polarised): 4.7 min on 32 vCPUs (AMD EPYC).", "Together these used 2.6 vCPU-hours."]}}